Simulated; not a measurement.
{"formula": "Cu2HfTe3", "space_group": "C2/m", "property": "point defect", "of": {"defect": "I on Te's site", "site": ["Te", "4i", 0.4152, 0, 0.6389]}, "method": {"name": "HSE06 supercell at one k-point, with the atoms held where r²SCAN left them after a search in PBEsol, and corrected for its size", "program": "VASP 6.6.1, with our DFT code for the band gap and the permittivities, and pydefect 0.10.1 for the correction", "known_error": "Twenty donors' levels were 0.13 eV from measured ones on average, but the eight deeper than 0.1 eV were 0.3 off and the worst 1.2."}, "notes": ["Charges from +1 to −1 were calculated, in a supercell of 48 atoms whose images lie 11.0 Å apart. There, at one mean-value k-point, away from Γ, VASP relaxed twelve defect structures with PBEsol, and then, with r²SCAN, the best at each charge that the defect held. A relaxation stops, often at its first step in the second functional, once it is predicted to gain under 4 meV more in the first or 8 meV in the second, and that gain is counted. One that runs out of steps may have up to 50 meV left. The size correction (after Kumagai and Oba) uses a static permittivity of 11 to 22 by axis, from our DFT code's perturbation theory with r²SCAN. That functional gives this crystal a direct gap of only 0.42 eV, so the permittivity is a rough one, from a coarse k-mesh that avoids the points of high symmetry. Of three sites it is on the one that is lowest at a charge of +1, by 0.08 and 0.46 eV in PBEsol. Its other charges were started only there, and on another site its levels may differ.", "Only the nearest neighbours are listed, so longer bonds may be left out.", "A shallow level's depth isn't the hybrid's own, since the model takes its mass and permittivity from the study in r²SCAN.", "The remaining notes are on the crystal's structure and ground state.", "The ground state's two gaps alone don't show whether spin–orbit coupling has inverted the bands.", "r²SCAN puts Cu's and Ag's filled d levels too high, so such a compound's gap is typically 0.6 to 1.1 eV too narrow, and can close."], "caution": "Some of these results are doubtful; see the notes after them.", "structure": {"cell": {"a": 20.421, "b": 4.079, "c": 7.314, "beta": 98.89}, "sites": [["Cu", "4i", 0.0487, 0, 0.1492], ["Cu", "4i", 0.2859, 0, 0.5752], ["Hf", "4i", 0.3535, 0, 0.9469], ["Te", "4i", 0.0807, 0, 0.8226], ["Te", "4i", 0.2496, 0, 0.2176], ["Te", "4i", 0.4152, 0, 0.6389]], "relaxed_in": "r²SCAN", "starting_structure": "a measured one from the Crystallography Open Database"}, "values": {"host_band_gap_eV": 0.55, "stable_charges": [1, 0], "transition_levels": [{"charges": "+1/0", "above_valence_band_eV": 0.49, "below_conduction_band_eV": 0.06, "kind": "shallow donor"}]}, "ground_state": {"method": "r²SCAN", "program": "our DFT code", "energy_above_hull_meV_per_atom": 0, "magnetic_order": "none"}, "notes_on_the_results": {"notes": ["VASP then ran HSE06 on two of the defect's structures and on the perfect cell, with the atoms held. Those are the states that were stable in r²SCAN or might become so, and the hybrid hasn't tested any other charge. The valence-band top is the perfect cell's highest level, moved by r²SCAN's step from its k-point to the true top, and the gap of 0.5 eV is HSE06's by our DFT code. These values leave out spin–orbit coupling, which narrows the ground state's gap by 0.10 eV.", "As the Fermi level rises through the gap, the defect's charge goes from +1 to 0. (+1/0) is shallow: no deeper state of its electron was found, and a hydrogen-like model with a calculated band mass of 0.93 free-electron masses binds it by roughly 0.057 eV. No negative state was found to be stable in the gap.", "Counting from the valence-band top, the study from r²SCAN's energies, in the same gap, has (+1/0) shallow, about 0.057 eV from the conduction-band bottom by a hydrogen-like model.", "At a charge of +1, it has 3 Cu at 2.67 to 2.74 Å and 1 Hf at 2.81 Å, where Te had 3 Cu at 2.60 Å and 1 Hf at 2.74 Å.", "At a charge of −1 the extra electrons spread widely from each of the search's usual starting structures that settled in PBEsol, whose conduction band lies too low. A DX centre isn't ruled out."]}, "run_times": {"this_property": ["Our DFT code, r²SCAN single point (12 atoms, 36 k-points): 8 s on 4 vCPUs (AMD EPYC 9R45).", "Our DFT code, HSE06 single point with band energies, 3 runs (12 atoms, 64 k-points): from 3.5 min (bands at 3 k-points) to 6.2 min (bands at 10 k-points) on 16 vCPUs (AMD EPYC), summing to 15 min.", "Our DFT code, HSE06 single point (12 atoms, 64 k-points): 3.0 min on 16 vCPUs (AMD EPYC).", "Our DFT code, r²SCAN single point with band energies (12 atoms, 80 k-points, bands at 4 k-points): 13 s on 4 vCPUs (Intel Xeon 6975P-C).", "Our DFT code, r²SCAN DFPT permittivity and Born charges with their ground state (12 atoms, 36 k-points): 3.2 min on 16 vCPUs (AMD EPYC).", "Our DFT code, r²SCAN DFPT Γ-point phonons with their ground state (12 atoms, 36 k-points): 29 min on 16 vCPUs (Intel Xeon).", "pydefect, finite-size charge corrections, 12 runs: 2 to 3 s each on 4 vCPUs (AMD EPYC), summing to 34 s.", "Its runs, timed or not, include those on the perfect crystal, and the semilocal search for the defect's structures."]}}